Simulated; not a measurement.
{"formula": "Pt3AuZn6", "space_group": "P2_1/m", "property": "Mössbauer parameters", "of": {"nucleus": "197Au"}, "method": {"name": "r²SCAN", "program": "dft", "known_error": "Those of linear gold(I) were 11 to 38% too small, and those of square-planar gold(III) up to 1.9 mm/s off, most of all where the measured one is near zero."}, "notes": ["Spin–orbit coupling is left out, which can move the gradients at and beside Pt and Au. In our tests it moved some heavy elements' by next to nothing, and Bi's in Bi₂Se₃ by over half."], "values": {"sites": {"Au": {"isomer_shift_mm_per_s": null, "quadrupole_splitting_mm_per_s": -1.05, "Vzz_1e21_V_per_m2": -9.86, "asymmetry": 0.07, "Vzz_axis": "towards a neighbouring Pt"}}}, "structure": {"cell": {"a": 7.252, "b": 4.48, "c": 9.469, "beta": 109.76}, "sites": [["Pt", "2e", 0.0858, 0.25, 0.2188], ["Pt", "2e", 0.3031, 0.25, 0.022], ["Pt", "2e", 0.671, 0.25, 0.6311], ["Au", "2e", 0.8788, 0.25, 0.4236], ["Zn", "2e", 0.0776, 0.25, 0.7298], ["Zn", "2e", 0.2881, 0.25, 0.5158], ["Zn", "2e", 0.4846, 0.25, 0.3233], ["Zn", "2e", 0.5011, 0.25, 0.835], ["Zn", "2e", 0.6975, 0.25, 0.1288], ["Zn", "2e", 0.8955, 0.25, 0.928]], "relaxed_in": "r²SCAN", "starting_structure": "a calculated one from the Alexandria database"}, "ground_state": {"method": "r²SCAN", "program": "dft", "energy_above_hull_meV_per_atom": 48, "magnetic_order": "none"}, "notes_on_the_results": {"notes": ["The parameters are for atoms at rest. Velocities are for the γ ray of 77.3 keV. The splitting has the sign of eQVzz, for the ground level's tabulated quadrupole moment Q of +547 mb (Stone, IAEA, INDC(NDS)-0833, 2021).", "At Au the isomer shift comes out as +2.27 mm/s.", "By Löwdin's projections in the DFT code, Au's d orbitals hold 9.75 electrons, and dxy + dx²−y² − (dxz + dyz)/2 − dz² is +0.02, with z along the axis of Vzz. These counts move charge from anions to cations, so they compare only between sites with like neighbours, and to about 0.03 electron. A positive imbalance makes Vzz more positive, but uneven p orbitals, which aren't counted, often outweigh it.", "The isomer shift is against a source in Pt, from the density at the nucleus by a straight line that is fitted to the measured shifts of 12 sites. It misses those by nearly a fifth of their range, so the shift isn't given as a value."]}, "run_times": {"this_property": ["r²SCAN single point with electric field gradients (20 atoms, 630 k-points): 72 s on 16 vCPUs (Intel Xeon).", "r²SCAN single point with electric field gradients on a coarser k-mesh as a check (20 atoms, 320 k-points): 49 s on 4 vCPUs (Intel Xeon).", "r²SCAN single point (20 atoms, 320 k-points): 45 s on 16 vCPUs (Intel Xeon).", "Together these used 34 vCPU-minutes."]}}